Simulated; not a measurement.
{"formula": "Cs2Th(AsO4)2", "space_group": "I4_1/amd", "property": "infrared spectrum", "method": {"name": "r²SCAN, from the harmonic vibrations at Γ and the Born charges", "program": "dft", "known_error": "In our tests of r²SCAN on 200 measured infrared and Raman lines of 41 crystals, half of the frequencies were within 1.6% and nine in ten within 7%, soft ones worst, but no intensity was compared with a measurement."}, "notes": ["By symmetry, the optical modes are 5A1g + 6B1g + 2B2g + 9Eg, seen in Raman spectra alone; 7A2u + 11Eu, seen in infrared spectra alone; and 3A1u + 2A2g + 3B1u + 7B2u, seen in neither.", "Only a few kinds of bond are examined in naming a mode's motion, so it may also stretch others.", "The lines are at their harmonic, transverse frequencies, and a negative one is imaginary. Stability away from Γ wasn't calculated. Intensities are areas, averaged over directions and for a mole of the formula as it's written. A relative one has the largest as 100, and is null where symmetry forbids the line. Brackets give the direction of the field that is absorbed. Only the main shares of the kinetic energy are given.", "The values leave out spin–orbit coupling.", "The remaining notes are on the crystal's structure and ground state.", "The gap in r²SCAN is typically 20 to 30% too narrow, by our tests."], "caution": "Some of these results are doubtful; see the notes after them.", "values": {"infrared_active_lines": 18, "strongest_line_cm-1": 780, "its_intensity_km_per_mol": 3655, "total_intensity_km_per_mol": 8239, "highest_polar_longitudinal_frequency_cm-1": 880, "lines": [{"frequency_cm-1": -18, "symmetry": "Eu (⊥ c)", "relative_intensity": 0, "raman_active": false, "kinetic_energy": "Cs 100%"}, {"frequency_cm-1": 18, "symmetry": "B1u", "relative_intensity": null, "raman_active": false, "kinetic_energy": "O 51%, Cs 49%"}, {"frequency_cm-1": 27, "symmetry": "A2u (∥ c)", "relative_intensity": 1, "raman_active": false, "kinetic_energy": "Cs 66%"}, {"frequency_cm-1": 30, "symmetry": "A1u", "relative_intensity": null, "raman_active": false, "kinetic_energy": "Cs 75%, O 25%"}, {"frequency_cm-1": 36, "symmetry": "B2u", "relative_intensity": null, "raman_active": false, "kinetic_energy": "Cs 100%"}, {"frequency_cm-1": 49, "symmetry": "Eu (⊥ c)", "relative_intensity": 0, "raman_active": false, "kinetic_energy": "Cs 89%"}, {"frequency_cm-1": 49, "symmetry": "Eg", "relative_intensity": null, "raman_active": true, "kinetic_energy": "Th 46%, O 41%"}, {"frequency_cm-1": 71, "symmetry": "Eu (⊥ c)", "relative_intensity": 1, "raman_active": false, "kinetic_energy": "Cs 56%, Th 24%"}, {"frequency_cm-1": 84, "symmetry": "B1u", "relative_intensity": null, "raman_active": false, "kinetic_energy": "Cs 51%, O 49%"}, {"frequency_cm-1": 100, "symmetry": "Eg", "relative_intensity": null, "raman_active": true, "kinetic_energy": "As 38%, O 37%, Th 25%", "motion": "shifts AsO₄ groups"}, {"frequency_cm-1": 101, "symmetry": "Eu (⊥ c)", "relative_intensity": 2, "raman_active": false, "kinetic_energy": "As 41%, O 39%, Cs 15%", "motion": "shifts AsO₄ groups"}, {"frequency_cm-1": 107, "symmetry": "A2u (∥ c)", "relative_intensity": 0, "raman_active": false, "kinetic_energy": "Cs 98%"}, {"frequency_cm-1": 107, "symmetry": "B2u", "relative_intensity": null, "raman_active": false, "kinetic_energy": "Cs 100%"}, {"frequency_cm-1": 117, "symmetry": "A1u", "relative_intensity": null, "raman_active": false, "kinetic_energy": "O 76%, Cs 24%", "motion": "turns AsO₄ groups"}, {"frequency_cm-1": 119, "symmetry": "A2g", "relative_intensity": null, "raman_active": false, "kinetic_energy": "O 100%", "motion": "turns AsO₄ groups"}, {"frequency_cm-1": 122, "symmetry": "Eg", "relative_intensity": null, "raman_active": true, "kinetic_energy": "O 77%, As 22%", "motion": "turns AsO₄ groups"}, {"frequency_cm-1": 129, "symmetry": "B1g", "relative_intensity": null, "raman_active": true, "kinetic_energy": "Th 81%"}, {"frequency_cm-1": 138, "symmetry": "A1g", "relative_intensity": null, "raman_active": true, "kinetic_energy": "As 53%, O 47%", "motion": "shifts AsO₄ groups"}, {"frequency_cm-1": 153, "symmetry": "Eg", "relative_intensity": null, "raman_active": true, "kinetic_energy": "O 76%, As 20%", "motion": "turns AsO₄ groups"}, {"frequency_cm-1": 167, "symmetry": "A2u (∥ c)", "relative_intensity": 15, "raman_active": false, "kinetic_energy": "Th 55%, O 27%, As 16%"}, {"frequency_cm-1": 173, "symmetry": "Eu (⊥ c)", "relative_intensity": 5, "raman_active": false, "kinetic_energy": "O 91%", "motion": "turns AsO₄ groups"}, {"frequency_cm-1": 176, "symmetry": "B2g", "relative_intensity": null, "raman_active": true, "kinetic_energy": "O 100%", "motion": "turns AsO₄ groups"}, {"frequency_cm-1": 180, "symmetry": "Eu (⊥ c)", "relative_intensity": 20, "raman_active": false, "kinetic_energy": "O 39%, Th 37%, As 23%", "motion": "shifts AsO₄ groups"}, {"frequency_cm-1": 182, "symmetry": "B2u", "relative_intensity": null, "raman_active": false, "kinetic_energy": "As 54%, O 46%", "motion": "shifts AsO₄ groups"}, {"frequency_cm-1": 186, "symmetry": "B1g", "relative_intensity": null, "raman_active": true, "kinetic_energy": "As 42%, O 41%, Th 17%", "motion": "shifts AsO₄ groups"}, {"frequency_cm-1": 199, "symmetry": "Eu (⊥ c)", "relative_intensity": 4, "raman_active": false, "kinetic_energy": "O 96%", "motion": "turns AsO₄ groups"}, {"frequency_cm-1": 200, "symmetry": "Eg", "relative_intensity": null, "raman_active": true, "kinetic_energy": "O 53%, As 27%, Th 20%", "motion": "shifts AsO₄ groups"}, {"frequency_cm-1": 265, "symmetry": "A2g", "relative_intensity": null, "raman_active": false, "kinetic_energy": "O 100%", "motion": "bends AsO₄ groups"}, {"frequency_cm-1": 273, "symmetry": "B2g", "relative_intensity": null, "raman_active": true, "kinetic_energy": "O 100%", "motion": "bends AsO₄ groups"}, {"frequency_cm-1": 299, "symmetry": "B1u", "relative_intensity": null, "raman_active": false, "kinetic_energy": "O 100%", "motion": "bends AsO₄ groups"}, {"frequency_cm-1": 315, "symmetry": "A1u", "relative_intensity": null, "raman_active": false, "kinetic_energy": "O 100%", "motion": "bends AsO₄ groups"}, {"frequency_cm-1": 345, "symmetry": "A1g", "relative_intensity": null, "raman_active": true, "kinetic_energy": "O 98%", "motion": "bends AsO₄ groups"}, {"frequency_cm-1": 345, "symmetry": "Eu (⊥ c)", "relative_intensity": 10, "raman_active": false, "kinetic_energy": "O 64%, As 35%", "motion": "bends AsO₄ groups"}, {"frequency_cm-1": 352, "symmetry": "B1g", "relative_intensity": null, "raman_active": true, "kinetic_energy": "O 99%", "motion": "bends AsO₄ groups"}, {"frequency_cm-1": 360, "symmetry": "A2u (∥ c)", "relative_intensity": 0, "raman_active": false, "kinetic_energy": "O 98%", "motion": "bends AsO₄ groups"}, {"frequency_cm-1": 377, "symmetry": "B2u", "relative_intensity": null, "raman_active": false, "kinetic_energy": "O 83%, As 17%", "motion": "bends AsO₄ groups"}, {"frequency_cm-1": 384, "symmetry": "Eu (⊥ c)", "relative_intensity": 8, "raman_active": false, "kinetic_energy": "O 78%, As 21%", "motion": "bends AsO₄ groups"}, {"frequency_cm-1": 385, "symmetry": "Eg", "relative_intensity": null, "raman_active": true, "kinetic_energy": "O 81%, As 19%", "motion": "bends AsO₄ groups"}, {"frequency_cm-1": 410, "symmetry": "Eg", "relative_intensity": null, "raman_active": true, "kinetic_energy": "O 74%, As 23%", "motion": "bends AsO₄ groups"}, {"frequency_cm-1": 422, "symmetry": "A2u (∥ c)", "relative_intensity": 20, "raman_active": false, "kinetic_energy": "O 67%, As 33%", "motion": "bends AsO₄ groups"}, {"frequency_cm-1": 435, "symmetry": "B1g", "relative_intensity": null, "raman_active": true, "kinetic_energy": "O 73%, As 26%", "motion": "bends AsO₄ groups"}, {"frequency_cm-1": 466, "symmetry": "A1g", "relative_intensity": null, "raman_active": true, "kinetic_energy": "O 74%, As 26%", "motion": "bends AsO₄ groups"}, {"frequency_cm-1": 468, "symmetry": "B2u", "relative_intensity": null, "raman_active": false, "kinetic_energy": "O 90%", "motion": "bends AsO₄ groups"}, {"frequency_cm-1": 780, "symmetry": "Eu (⊥ c)", "relative_intensity": 100, "raman_active": false, "kinetic_energy": "O 81%, As 19%", "motion": "stretches As–O antisymmetrically"}, {"frequency_cm-1": 783, "symmetry": "Eg", "relative_intensity": null, "raman_active": true, "kinetic_energy": "O 80%, As 20%", "motion": "stretches As–O antisymmetrically"}, {"frequency_cm-1": 815, "symmetry": "A2u (∥ c)", "relative_intensity": 38, "raman_active": false, "kinetic_energy": "O 80%, As 20%", "motion": "stretches As–O antisymmetrically"}, {"frequency_cm-1": 818, "symmetry": "Eg", "relative_intensity": null, "raman_active": true, "kinetic_energy": "O 81%, As 19%", "motion": "stretches As–O antisymmetrically"}, {"frequency_cm-1": 819, "symmetry": "Eu (⊥ c)", "relative_intensity": 0, "raman_active": false, "kinetic_energy": "O 80%, As 19%", "motion": "stretches As–O antisymmetrically"}, {"frequency_cm-1": 826, "symmetry": "A1g", "relative_intensity": null, "raman_active": true, "kinetic_energy": "O 82%, As 18%", "motion": "stretches As–O antisymmetrically"}, {"frequency_cm-1": 839, "symmetry": "B2u", "relative_intensity": null, "raman_active": false, "kinetic_energy": "O 97%", "motion": "stretches As–O symmetrically"}, {"frequency_cm-1": 841, "symmetry": "B1g", "relative_intensity": null, "raman_active": true, "kinetic_energy": "O 98%", "motion": "stretches As–O symmetrically"}, {"frequency_cm-1": 847, "symmetry": "A2u (∥ c)", "relative_intensity": 0, "raman_active": false, "kinetic_energy": "O 100%", "motion": "stretches As–O symmetrically"}, {"frequency_cm-1": 855, "symmetry": "B1g", "relative_intensity": null, "raman_active": true, "kinetic_energy": "O 83%, As 17%", "motion": "stretches As–O antisymmetrically"}, {"frequency_cm-1": 862, "symmetry": "A1g", "relative_intensity": null, "raman_active": true, "kinetic_energy": "O 99%", "motion": "stretches As–O symmetrically"}, {"frequency_cm-1": 915, "symmetry": "B2u", "relative_intensity": null, "raman_active": false, "kinetic_energy": "O 84%, As 16%", "motion": "stretches As–O antisymmetrically"}]}, "structure": {"origin_choice": 2, "cell": {"a": 7.367, "c": 18.557}, "sites": [["Cs", "8c", 0, 0, 0], ["Th", "4b", 0, 0.25, 0.375], ["As", "8e", 0, 0.25, 0.1995], ["O", "16h", 0, 0.0663, 0.605], ["O", "16h", 0, 0.0729, 0.2573]], "relaxed_in": "r²SCAN", "starting_structure": "a measured one from the Crystallography Open Database"}, "ground_state": {"method": "r²SCAN", "program": "dft", "energy_above_hull_meV_per_atom": 0, "magnetic_order": "none"}, "notes_on_the_results": {"notes": ["The Born charges, as means over directions and each element's atoms, are 1.37 for Cs, 5.58 for Th, 3.52 for As and −1.92 for O. A line's dipole needn't follow from the mean Born charges, since their principal values run from 0.87 to 1.81 for Cs, from 2.51 to 4.14 for As and from −3.87 to −0.95 for O.", "The lowest vibration at Γ, at 18i cm⁻¹, is too near zero to tell whether the crystal would distort."]}, "run_times": {"this_property": ["r²SCAN DFPT Γ-point phonons, permittivity and Born charges with their ground state (26 atoms, 3×3×3 k-mesh, further k-points of its own for the field's response): 60 s on 16 vCPUs (AMD EPYC)."]}}